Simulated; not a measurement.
{"formula": "V2MnNiIr2Al2", "space_group": "P-4m2", "property": "electric field gradients and quadrupole couplings", "method": {"name": "r²SCAN", "program": "our DFT code", "known_error": "These runs use our DFT code's usual PAW data, as the ground state did."}, "notes": ["The gradients are for atoms at rest. Vzz is the tensor's principal value of largest size. A coupling is the size of eQVzz/h, for the isotope's tabulated quadrupole moment Q (Stone, IAEA, INDC(NDS)-0833, 2021). A site's number counts its element's sites in the structure's order.", "Spin–orbit coupling is left out, which can move the gradients at and beside Ir. In our tests it moved some heavy elements' by next to nothing, and Bi's in Bi₂Se₃ by over half.", "The gradients are those of the magnetic state, whose order, uneven filling of the orbitals or slight distortion can give a site a gradient or an asymmetry that the structure's symmetry forbids. Where it makes a site's atoms differ, the largest is given. An NQR line leaves out the hyperfine field of that order, which would split it.", "The remaining notes are on the crystal's structure and ground state.", "r²SCAN can give a metal moments that are too large, or that the real one lacks, and can choose the wrong order."], "caution": "Some of these results are doubtful; see the notes after them.", "values": {"sites": {"V": {"Vzz_1e21_V_per_m2": -1.21, "asymmetry": 0.38, "isotope": "51V", "quadrupole_coupling_size_MHz": 1.52, "highest_NQR_line_MHz": 0.322}, "Mn": {"Vzz_1e21_V_per_m2": -0.74, "asymmetry": 0.0, "isotope": "55Mn", "quadrupole_coupling_size_MHz": 5.92, "highest_NQR_line_MHz": 1.78}, "Ni": {"Vzz_1e21_V_per_m2": -5.26, "asymmetry": 0.0, "isotope": "61Ni", "quadrupole_coupling_size_MHz": 20.6, "highest_NQR_line_MHz": 10.3}, "Ir1": {"Vzz_1e21_V_per_m2": 3.97, "asymmetry": 0.0, "Vzz_axis": "along c", "isotope": "191Ir", "quadrupole_coupling_size_MHz": 78.3, "highest_NQR_line_MHz": 39.2}, "Ir2": {"Vzz_1e21_V_per_m2": -1.45, "asymmetry": 0.0, "Vzz_axis": "along c", "isotope": "191Ir", "quadrupole_coupling_size_MHz": 28.7, "highest_NQR_line_MHz": 14.4}, "Al": {"Vzz_1e21_V_per_m2": -0.73, "asymmetry": 0.0, "isotope": "27Al", "quadrupole_coupling_size_MHz": 2.57, "highest_NQR_line_MHz": 0.772}}}, "structure": {"cell": {"a": 4.115, "c": 6.258}, "sites": [["V", "2g", 0, 0.5, 0.2404], ["Mn", "1a", 0, 0, 0], ["Ni", "1c", 0.5, 0.5, 0.5], ["Ir", "1b", 0.5, 0.5, 0], ["Ir", "1d", 0, 0, 0.5], ["Al", "2g", 0, 0.5, 0.7384]], "relaxed_in": "r²SCAN", "starting_structure": "a calculated one from the Open Quantum Materials Database"}, "ground_state": {"method": "r²SCAN", "program": "our DFT code", "energy_above_hull_meV_per_atom": 91, "magnetic_order": "ferrimagnetic"}, "notes_on_the_results": {"notes": ["By Löwdin's projections in our DFT code, Ir1's d orbitals hold 8.03 electrons, and dxy + dx²−y² − (dxz + dyz)/2 − dz² is −0.05, with z along the axis of Vzz; Ir2's d orbitals hold 8.13 electrons, and dxy + dx²−y² − (dxz + dyz)/2 − dz² is −0.01, with z along the axis of Vzz. These counts move charge from anions to cations, so they compare only between sites with like neighbours, and to about 0.03 electron. A positive imbalance makes Vzz more positive, but uneven p orbitals, which aren't counted, often outweigh it.", "The gradient at Ir1 and Ir2 is less sure than the known error says.", "The gradient at Ni is less sure than the known error says. In our repeats of gradients over 0.3 × 10²¹ V/m² that passed our other checks, our DFT code's and VASP's sizes differed by over a quarter at 17 of 48 sites of Ni, against 4% of the sites of most other elements.", "At V, Mn, Ni and Al, a coarser mesh of k-points may change the gradient by up to a quarter, or by 0.04 × 10²¹ V/m² where it is small."]}, "run_times": {"this_property": ["Our DFT code, r²SCAN single point with electric field gradients (8 atoms, 3,528 k-points, spin-polarised): 3.7 min on 4 vCPUs (Intel Xeon).", "Our DFT code, r²SCAN single point with electric field gradients on a coarser k-mesh as a check (8 atoms, 1,694 k-points, spin-polarised): 75 s on 4 vCPUs (Intel Xeon).", "Our DFT code, r²SCAN single point (8 atoms, 810 k-points, spin-polarised): 2.4 min on 4 vCPUs (AMD EPYC).", "Together these used 29 vCPU-minutes."]}}